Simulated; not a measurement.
{"material": "amorphous SiO₂/largely crystalline HfO₂ with an oxide layer of Gd", "family": "dipole layers between amorphous silica and largely crystalline hafnia", "design": {"dopant": "Gd", "codopant": null, "share": 50}, "added_cations_1e14_per_cm2": {"Gd": 7.26}, "method": "Learned potentials made this structure. NEP89 quenched the two films, and PET-MAD relaxed them, and then, with every mass set to 25 u, melted the middle of the stack at 5000 K, held it at 3200 K for 4.5 ps, cooled it to 1400 K in 9 ps and then to 100 K, and relaxed it. r²SCAN in VASP at 420 eV (PAW, Γ point, dipole correction) then relaxed it for up to 12 steps, towards 0.12 eV/Å. Atoms tagged 0 stayed where the potentials put them, and those tagged 2 moved as one body. A threshold shift is the vacuum step of a blank, which is the same stack with a layer of HfO₂, less this stack's. The learned potential is poor for open 4f shells, so it melted Y in place of Gd, and only the DFT relaxation tells the two apart. There Gd is trivalent, with its 4f electrons held in the core, so their levels are left out of the gap. Our DFT code has no PAW file of Eu, Gd or Yb with 4f in the core, so VASP calculated these cells. The undoped ones are our DFT code's.", "check_against_measurements": "This method missed its check: for six elements, differences between mean shifts were 0.32 V off, where 0.25 was allowed and predicting no change gives 0.44. That supports a large change's direction, and not its size. The other quantities are unchecked. Measured with Gd alone, in other stacks: about −0.35 V from a cap of unknown dose, though +0.11 V without the gate's silicon overlayer (Caraveo-Frescas et al., Applied Physics Letters, 2012).", "limits": "There is no silicon channel, gate metal or fixed charge, and the layer was put at the interface by hand. The potentials have no explicit long-range electrostatics. PET-MAD's energies favour large dipoles more than r²SCAN's do, so it probably exaggerates differences between layers. The slab's free faces can set its gap. The melt's height is fixed by an assumed volume for each oxide, which the added thickness mostly repeats.", "note": "This is one small glass. Its step scatters from glass to glass by 0.6 to 1.2 V, depending on the layer, so only the mean of many is a prediction. A state's shares are of its weight inside VASP's PAW spheres, and another division would give other shares.", "zero_of_the_shifts": "The blank only adds HfO₂ to HfO₂, which should shift nothing, yet its vacuum step lies 0.26 ± 0.05 V from that of the stack with no layer, for an unknown cause. So the zero of these shifts is unsure by about that much, and those from the blank were mostly more negative than the measured ones.", "threshold_shift_of_all_cells_V": {"mean": -0.396, "standard_error": 0.07, "cells": 127, "mean_from_the_stack_with_no_layer": -0.132}, "r2SCAN": {"vacuum_step_hafnia_less_silica_eV": -1.614, "slab_gap_eV": 4.476, "highest_filled_state_shares": {"O": 0.92, "Si": 0.0, "Hf": 0.06, "Gd": 0.03}, "lowest_empty_state_shares": {"O": 0.14, "Si": 0.0, "Hf": 0.86, "Gd": 0.0}, "threshold_shift_V": -0.211, "largest_force_left_eV_per_angstrom": 0.393, "dopants": {"Gd": {"effective_coordination_number": 5.63, "oxygen_bond_angstrom": 2.316, "share_of_its_oxygens_on_Si": 0.31, "share_of_its_oxygens_on_Hf": 0.72}}, "Si_O_Si_bridges": 44, "oxygens_on_one_Si": 8, "O_O_bonds": 0}, "structure_from_the_learned_potentials": {"cell_angstrom": [10.5, 10.5, 29.0], "elements": "O Si O O O O O O Si Si O O O Si O O O Si O O Si O O O Si Si O Si Si Si Si O O O O O O Si Si O Si O Si O O O O O Si Si O O O Si O O O Si O O Si O Si O O Si Si O O O O O Hf O O O Hf O O O O O O O O O Hf O Hf O O O O O O O Hf O O O O O Hf O Hf O O O Hf O Hf Hf Hf O O O Hf O Hf Hf O O O Hf Hf O Hf O Hf O O Hf O O O Hf O Hf Hf Hf O Hf O O O Gd Gd O O O Gd O Gd Gd O O Gd O Gd O O Gd O O", "tags": "11000011000111110101000110110001100010001001010111000100100101010110100021211122221122221212212211122111121222221212111121122122212211111212211111111111111111111111", "positions_angstrom": [[9.832, 3.752, 12.582], [0.745, 1.252, 9.44], [7.84, 9.416, 5.808], [8.157, 5.403, 7.598], [1.144, 0.239, 6.055], [3.814, 4.537, 5.796], [6.426, 8.75, 10.516], [6.808, 0.818, 9.834], [5.002, 1.686, 6.331], [2.759, 5.348, 6.758], [5.724, 2.92, 5.585], [3.64, 1.692, 11.986], [4.368, 10.355, 10.005], [3.24, 0.252, 11.13], [8.249, 7.317, 11.798], [5.74, 6.745, 12.303], [7.448, 3.324, 9.106], [10.336, 3.917, 11.07], [1.737, 1.59, 8.177], [1.022, 10.392, 14.814], [8.158, 5.497, 5.97], [0.932, 2.723, 5.857], [3.029, 6.828, 6.177], [9.34, 4.753, 10.05], [9.66, 8.133, 11.839], [9.995, 9.21, 8.861], [9.934, 8.639, 10.344], [1.604, 6.002, 12.21], [6.322, 9.556, 6.374], [4.019, 7.942, 6.792], [8.679, 4.283, 8.648], [5.122, 5.594, 10.179], [9.509, 9.255, 12.993], [1.177, 5.092, 6.657], [6.14, 9.698, 7.992], [0.122, 8.522, 5.812], [4.189, 6.498, 14.552], [4.744, 5.787, 8.654], [5.435, 4.437, 6.039], [9.903, 0.354, 8.91], [4.633, 5.716, 11.729], [5.652, 0.36, 5.714], [0.051, 3.935, 6.435], [4.188, 9.855, 15.591], [9.838, 3.474, 7.83], [5.256, 2.83, 10.346], [8.956, 8.503, 7.848], [1.772, 0.457, 10.442], [2.629, 6.358, 14.931], [6.26, 2.243, 9.231], [4.578, 7.365, 8.229], [5.369, 8.294, 5.96], [9.338, 4.465, 5.481], [6.75, 7.965, 11.92], [8.583, 6.984, 5.57], [2.973, 9.179, 6.702], [0.208, 2.517, 10.302], [1.333, 9.26, 6.659], [5.412, 1.902, 7.876], [1.888, 7.71, 15.319], [9.041, 8.372, 6.226], [3.149, 9.749, 12.363], [1.845, 1.586, 6.557], [6.644, 8.966, 13.181], [5.596, 4.886, 7.601], [5.018, 2.646, 11.938], [5.907, 9.971, 9.579], [3.397, 1.702, 6.148], [6.728, 0.005, 15.296], [3.217, 5.222, 8.341], [0.969, 8.95, 8.216], [6.674, 5.241, 5.34], [6.34, 7.728, 23.233], [6.176, 1.943, 12.793], [10.296, 5.99, 23.606], [4.163, 4.229, 17.861], [10.404, 0.948, 16.046], [9.051, 2.487, 19.968], [2.238, 9.486, 23.654], [5.043, 9.477, 23.603], [2.557, 4.23, 21.83], [10.337, 4.241, 21.643], [3.997, 9.51, 19.958], [1.185, 4.85, 11.181], [2.239, 5.98, 23.648], [7.813, 0.731, 21.842], [6.339, 0.729, 23.23], [7.485, 9.482, 23.66], [10.242, 4.145, 19.515], [10.344, 0.733, 21.646], [6.655, 0.644, 17.942], [10.289, 2.493, 23.597], [2.562, 0.731, 21.838], [1.159, 9.557, 19.731], [5.094, 7.723, 21.645], [7.815, 7.736, 21.849], [8.039, 9.472, 17.888], [1.468, 7.435, 18.342], [0.856, 2.791, 16.073], [5.086, 4.227, 21.637], [2.233, 2.485, 23.648], [1.377, 4.672, 18.508], [5.259, 0.684, 19.544], [9.126, 9.569, 19.827], [5.361, 1.023, 16.278], [10.345, 7.747, 21.654], [6.445, 2.629, 19.528], [7.809, 4.237, 21.837], [3.677, 5.98, 22.12], [7.48, 2.482, 23.648], [8.927, 5.986, 22.133], [1.089, 4.234, 23.226], [2.814, 5.985, 18.113], [5.092, 0.724, 21.642], [1.27, 0.614, 17.669], [5.042, 5.973, 23.598], [5.375, 7.626, 19.477], [4.049, 0.831, 17.929], [10.414, 7.871, 19.553], [8.022, 6.166, 17.033], [5.038, 2.481, 23.596], [6.5, 9.232, 19.417], [4.151, 7.616, 17.879], [1.095, 7.736, 23.236], [1.09, 0.734, 23.231], [3.852, 5.936, 19.972], [3.678, 9.481, 22.125], [7.485, 5.978, 23.658], [8.922, 2.486, 22.123], [6.425, 2.857, 16.581], [10.295, 9.494, 23.617], [3.673, 2.481, 22.119], [3.973, 2.466, 20.01], [9.405, 6.101, 15.562], [6.536, 5.722, 15.839], [7.776, 2.49, 18.073], [6.96, 8.078, 16.878], [6.335, 4.23, 23.225], [0.065, 0.739, 19.486], [8.931, 9.486, 22.137], [2.563, 7.733, 21.842], [5.212, 4.222, 19.569], [6.39, 5.896, 19.06], [9.597, 5.995, 20.064], [3.139, 6.372, 11.813], [7.737, 0.553, 13.565], [2.384, 2.625, 17.838], [0.454, 7.193, 12.307], [9.081, 7.661, 18.084], [9.096, 1.922, 14.828], [4.914, 4.359, 15.656], [4.699, 4.224, 12.451], [2.974, 0.426, 14.147], [10.379, 8.292, 14.881], [4.022, 2.207, 15.324], [9.346, 9.602, 16.221], [2.687, 9.408, 18.114], [9.193, 1.014, 17.868], [10.089, 4.003, 14.724], [1.058, 2.457, 19.574], [8.792, 4.286, 17.89], [5.646, 8.214, 15.119], [1.682, 5.513, 13.797], [2.722, 5.3, 16.167]]}, "structure_after_r2SCAN": {"cell_angstrom": [10.5, 10.5, 29.0], "elements": "O Si O O O O O O Si Si O O O Si O O O Si O O Si O O O Si Si O Si Si Si Si O O O O O O Si Si O Si O Si O O O O O Si Si O O O Si O O O Si O O Si O Si O O Si Si O O O O O Hf O O O Hf O O O O O O O O O Hf O Hf O O O O O O O Hf O O O O O Hf O Hf O O O Hf O Hf Hf Hf O O O Hf O Hf Hf O O O Hf Hf O Hf O Hf O O Hf O O O Hf O Hf Hf Hf O Hf O O O Gd Gd O O O Gd O Gd Gd O O Gd O Gd O O Gd O O", "tags": "11000011000111110101000110110001100010001001010111000100100101010110100021211122221122221212212211122111121222221212111121122122212211111212211111111111111111111111", "positions_angstrom": [[9.76, 3.765, 12.483], [0.732, 1.238, 9.421], [7.84, 9.416, 5.808], [8.157, 5.403, 7.598], [1.144, 0.239, 6.055], [3.814, 4.537, 5.796], [6.383, 8.75, 10.548], [6.799, 0.812, 9.838], [5.002, 1.686, 6.331], [2.759, 5.348, 6.758], [5.724, 2.92, 5.585], [3.571, 1.721, 11.88], [4.353, 10.354, 9.949], [3.226, 0.241, 11.066], [8.2, 7.231, 11.731], [5.709, 6.697, 12.278], [7.448, 3.324, 9.106], [10.328, 3.901, 11.003], [1.737, 1.59, 8.177], [0.746, 10.553, 14.589], [8.158, 5.497, 5.97], [0.932, 2.723, 5.857], [3.029, 6.828, 6.177], [9.354, 4.784, 10.017], [9.605, 8.057, 11.772], [9.995, 9.21, 8.861], [9.833, 8.668, 10.32], [1.582, 5.986, 12.026], [6.322, 9.556, 6.374], [4.019, 7.942, 6.792], [8.679, 4.283, 8.648], [5.163, 5.553, 10.154], [9.444, 9.155, 12.94], [1.177, 5.092, 6.657], [6.14, 9.698, 7.992], [0.122, 8.522, 5.812], [4.016, 6.689, 14.335], [4.744, 5.787, 8.654], [5.435, 4.437, 6.039], [9.903, 0.354, 8.91], [4.606, 5.704, 11.67], [5.652, 0.36, 5.714], [0.051, 3.935, 6.435], [3.831, 10.094, 15.562], [9.838, 3.474, 7.83], [5.271, 2.84, 10.352], [8.956, 8.503, 7.848], [1.745, 0.424, 10.413], [2.46, 6.494, 14.728], [6.26, 2.242, 9.231], [4.578, 7.365, 8.229], [5.369, 8.294, 5.96], [9.338, 4.465, 5.481], [6.725, 7.913, 11.926], [8.583, 6.984, 5.57], [2.973, 9.179, 6.702], [0.159, 2.48, 10.28], [1.333, 9.26, 6.659], [5.412, 1.902, 7.876], [1.725, 7.832, 15.164], [9.041, 8.372, 6.226], [3.154, 9.763, 12.32], [1.845, 1.586, 6.557], [6.641, 8.873, 13.213], [5.596, 4.886, 7.601], [4.968, 2.641, 11.928], [5.902, 9.96, 9.577], [3.397, 1.702, 6.148], [6.29, 0.019, 15.105], [3.217, 5.222, 8.341], [0.969, 8.95, 8.216], [6.674, 5.241, 5.34], [6.336, 8.018, 22.817], [6.079, 1.92, 12.824], [10.293, 6.279, 23.19], [4.189, 4.519, 17.503], [10.238, 1.19, 15.806], [9.026, 2.769, 19.581], [2.234, 9.776, 23.237], [5.039, 9.767, 23.186], [2.553, 4.52, 21.413], [10.334, 4.531, 21.227], [3.996, 9.751, 19.507], [1.222, 4.747, 11.082], [2.235, 6.27, 23.231], [7.809, 1.021, 21.426], [6.335, 1.019, 22.813], [7.481, 9.772, 23.243], [10.196, 4.412, 19.129], [10.34, 1.022, 21.23], [6.585, 0.903, 17.563], [10.285, 2.783, 23.181], [2.559, 1.02, 21.422], [1.106, 9.832, 19.344], [5.09, 8.012, 21.228], [7.812, 8.025, 21.432], [7.957, 9.791, 17.707], [1.513, 7.68, 18.077], [0.69, 3.009, 15.743], [5.082, 4.517, 21.221], [2.229, 2.775, 23.232], [1.362, 4.984, 18.24], [5.231, 0.968, 19.189], [9.094, 9.8, 19.48], [5.168, 1.321, 16.003], [10.342, 8.036, 21.237], [6.445, 2.911, 19.1], [7.806, 4.526, 21.42], [3.673, 6.27, 21.704], [7.476, 2.772, 23.232], [8.924, 6.275, 21.716], [1.085, 4.524, 22.81], [2.829, 6.233, 17.798], [5.088, 1.014, 21.226], [1.186, 0.873, 17.288], [5.038, 6.263, 23.182], [5.439, 7.962, 18.969], [3.975, 1.195, 17.643], [10.417, 8.151, 19.149], [7.89, 6.422, 16.952], [5.034, 2.77, 23.179], [6.49, 9.654, 19.26], [4.155, 7.831, 17.397], [1.091, 8.025, 22.82], [1.086, 1.024, 22.815], [3.927, 6.256, 19.565], [3.675, 9.771, 21.709], [7.481, 6.268, 23.241], [8.919, 2.776, 21.707], [6.304, 3.091, 16.211], [10.291, 9.783, 23.201], [3.67, 2.771, 21.702], [3.982, 2.796, 19.653], [9.165, 6.321, 15.37], [6.4, 6.11, 15.729], [7.725, 2.713, 17.635], [6.702, 8.267, 17.14], [6.331, 4.52, 22.809], [0.075, 1.019, 19.13], [8.928, 9.776, 21.721], [2.56, 8.023, 21.425], [5.215, 4.482, 19.195], [6.467, 6.139, 18.725], [9.481, 6.297, 19.59], [3.117, 6.357, 11.64], [7.701, 0.456, 13.618], [2.343, 2.956, 17.352], [0.424, 7.128, 12.038], [9.225, 8.071, 17.493], [8.769, 2.21, 14.848], [4.844, 4.607, 15.238], [4.651, 4.231, 12.459], [2.724, 0.589, 13.983], [10.105, 8.383, 14.955], [3.765, 2.467, 15.114], [8.859, 10.028, 15.753], [2.671, 9.669, 17.635], [9.13, 1.204, 17.621], [9.798, 4.239, 14.582], [1.013, 2.743, 19.15], [8.74, 4.497, 17.49], [5.396, 8.358, 15.172], [1.595, 5.589, 13.625], [2.607, 5.403, 15.929]]}, "run_times": ["melt and quench of 2 cells with the learned potential PET-MAD, 64 runs (164 atoms): 2,354 to 4,982 s each on 4 vCPUs (AMD EPYC, Intel Xeon).", "r²SCAN relaxation in VASP, 128 runs (164 atoms): 1,077 to 14,718 s each on 16 vCPUs (AMD EPYC, Intel Xeon).", "HSE06 single point in VASP, 4 runs (164 atoms): 1,086 to 1,858 s each on 16 vCPUs (AMD EPYC)."]}